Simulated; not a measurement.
{"formula": "Ag2MgGeTe4", "space_group": "I-42m", "property": "Pockels effect", "method": {"name": "r²SCAN perturbation theory for χ⁽²⁾, the Raman tensors and the Born charges, and r²SCAN+rVV10 finite displacements for the vibrations at Γ, in a clamped cell at 0 K and at low optical frequency", "program": "The DFT code, with our own scripts for combining those by Veithen, Gonze and Ghosez's formula", "known_error": "The error of these figures isn't known, since our tests against measurement counted no such run."}, "notes": ["If spin–orbit coupling, which this response leaves out, makes the real gap narrower than r²SCAN's is without it, the electrons' response is probably larger, and if it closes or inverts the gap these values don't hold.", "The remaining notes are on the crystal's structure and ground state.", "The ground state's two gaps alone don't show whether spin–orbit coupling has inverted the bands.", "r²SCAN+rVV10 puts Cu's and Ag's filled d levels too high, so such a compound's gap is typically 0.6 to 1.1 eV too narrow, and can close.", "With spin–orbit coupling a gap in r²SCAN+rVV10 is usually too narrow, unless the bands are inverted, so it needn't be nearer the real one than the gap without."], "caution": "Some of these results are doubtful; see the notes after them.", "values": {"largest_r_pm_per_V": null, "largest_n3r_pm_per_V": null, "largest_n3r_over_the_permittivity_along_the_field_pm_per_V": null}, "structure": {"cell": {"a": 6.314, "c": 12.623}, "sites": [["Ag", "4d", 0, 0.5, 0.25], ["Mg", "2a", 0, 0, 0], ["Ge", "2b", 0, 0, 0.5], ["Te", "8i", 0.2353, 0.2353, 0.3769]], "relaxed_in": "r²SCAN+rVV10", "starting_structure": "a calculated one, made by putting other elements into a structure from the Materials Project or the Crystallography Open Database and relaxing it with the learned potential PET-OMat"}, "ground_state": {"method": "r²SCAN+rVV10", "program": "dft", "energy_above_hull_meV_per_atom": 37, "magnetic_order": "none"}, "notes_on_the_results": {"notes": ["This run failed a check, so its figures are only in these notes, as calculated, and aren't given as values. In r²SCAN+rVV10 the least direct gap is only 0.35 eV, under our limit of 0.7 eV, below which a response of third order depends strongly on the gap, and may not be converged.", "The electrons' response keeps r²SCAN's own gap, which is about 0.4 eV on its k-mesh, though a mesh can miss the band edges. The cell is clamped, as above its acoustic resonances, so the part that a piezoelectric strain adds is left out.", "r in pm/V, with its electrons' and its ions' parts in brackets, and x, y and z along a, b and c: r₆₃ = +17.5 (+17.7, −0.23), r₄₁ = +15.7 (+15.6, +0.08), and symmetry gives the rest.", "The largest coefficient for any polarisation of the light and direction of the field is 18.9 pm/V, for light polarised at θ = 58° from z and φ = 45° from x, and a field at θ = 48° from z and φ = 45° from x. The clamped permittivity along that field is 12.2.", "Of that coefficient, taken as positive, the electrons give +18.9 pm/V and the ions −0.06. The ions' largest parts come from the vibrations at 209 cm⁻¹ (−0.71 pm/V, with its kinetic energy 66% on Ge and 31% on Te), 138 cm⁻¹ (+0.69 pm/V, with 57% on Te and 42% on Ag) and 27 cm⁻¹ (+0.48 pm/V, with 57% on Te and 30% on Ag).", "The electrons' refractive index n at low frequency is 3.126 for light polarised across c and 3.335 along it. A field E changes the refractive index n by −n³rE/2.", "The product n³r reaches 612 pm/V, for about the same light and field as r.", "The ratio of n³r to the clamped permittivity along the field reaches 50.3 pm/V, for about the same light and field as n³r."]}, "run_times": {"this_property": ["r²SCAN DFPT Raman tensors and χ⁽²⁾ with their ground state (8 atoms, 4×4×4 k-mesh, 7×7×7 k-mesh for the density and further k-points of its own for the field's response): 18 min on 16 vCPUs (AMD EPYC).", "r²SCAN+rVV10 finite-difference Γ-point phonons with their ground state (8 atoms, 147 k-points): 73 s on 16 vCPUs (AMD EPYC).", "r²SCAN DFPT permittivity and Born charges with their ground state (8 atoms, 147 k-points, further k-points of its own for the field's response): 37 s on 16 vCPUs (AMD EPYC).", "Together these used 5.2 vCPU-hours."]}}